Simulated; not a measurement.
{"layers_of": "chd", "formula": "C6H8", "series": "Only the coverage changes.", "abbreviations": {"chd": "1,3-cyclohexadiene, C6H8"}, "face": "Rh(111)", "about": "Part of a network of reactions for the thermal atomic layer deposition of Rh on itself. The slab was cut from the crystal at rev-vdW-DF2's lattice (a = 3.811 Å), and is 6.6 Å thick, with its lowest 50% of atoms held. In rev-vdW-DF2's tests of this slab with Cl, CO and an adatom, a finer k-mesh than the energies' moved an energy of adsorption by up to 0.01 eV (0.6%), a wider cell (where the site was the same) by 0.04 eV (2.1%), and more held layers by 0.06 eV (3.0%), where the percentages are of those energies' mean size. The clean slab has no moment in rev-vdW-DF2, but r²SCAN+rVV10 has a magnetic state that is 3 meV an atom lower, which isn't used.", "method": "Plane-wave PAW DFT in our DFT code. rev-vdW-DF2 made the structures and vibrations, from starts that learned potentials proposed, and r²SCAN+rVV10, optB88-vdW and RPBE are single points on those structures. optB88-vdW is close kin to rev-vdW-DF2, so their agreement shows little. RPBE has no dispersion, so it binds large fragments too weakly, to the slab and to each other. A star marks what is adsorbed. Energies are electronic, with no zero-point energy unless they say so. PET-MAD ran with D3 dispersion. The slab is Rh100, with its lowest 50 atoms held, in a cell of 1.57 nm² by 25 Å, with a dipole correction. Its k-mesh is 2×2 shifted for structures and 3×3 for energies, which are extrapolated from a Gaussian smearing of 0.2 eV. Each energy had a search for lower electronic states. rev-vdW-DF2's also tested for a magnet, and the other methods have spin only where it found one. Each layer is the lowest that was found with every copy whole and touching the slab, and with no atom of the slab over about 1.8 Å from its site. It has to repeat with the cell, so an order that doesn't fit is missed. Copies may not come within bonding distance, of about 1.25 single bonds, except by metal, Si or B atoms, or as bare P. Nothing here tests a layer against breaking up, or against a compound of the film. The cell holds only a few copies, and some counts can't pack evenly in it. So where the binding jumps, and by how much, depends on the cell as well as on the ligand. ", "known_errors": ["Against 9 binding energies of H, O and small molecules on Ru, Rh and Ir, derived from measurements, the mean absolute error was 0.33 eV (29% of the mean size) in rev-vdW-DF2, 0.49 (43%) in r²SCAN+rVV10, 0.33 (29%) in optB88-vdW and 0.29 (25%) in RPBE. In rev-vdW-DF2, all of them were too strong. RPBE's error is mostly that of NH₃ and two alkanes, which it binds too weakly or not at all. In rev-vdW-DF2, 7 differences between them of over 0.2 eV (0.61 on average) were 25% off, and 100% had the right sign. So rev-vdW-DF2 missed our pass mark (0.2 eV and 25%, with differences under 50% off and 85% right in sign). Trends between faces are barely tested. No measured case had a halogen, a precursor or a large ligand, or was on Mo or a compound.", "Against the 7 densest layers seen in vacuum on Ru and Rh, the mean absolute error was 0.10 of a layer (17% of the mean size) in rev-vdW-DF2, 0.14 (23%) in r²SCAN+rVV10, 0.10 (17%) in optB88-vdW and 0.08 (14%) in RPBE. Ours end where one more molecule binds by under 30 kT, partly at assumed temperatures, and Cl's and Br's were 56% and 31% too dense in rev-vdW-DF2, though slow sticking may limit the measured ones. Against 2 measured falls of binding with coverage on Ru, the mean absolute error was 0.18 eV (41% of the mean size) in rev-vdW-DF2, 0.15 (34%) in r²SCAN+rVV10, 0.18 (40%) in optB88-vdW and 0.07 (16%) in RPBE. So rev-vdW-DF2 met our pass mark (20% in the layers, and 0.2 eV and 50% in the falls). No measured case was of a large ligand, or on Mo or a compound.", "For 42 random fragments and faces, a search twice as long from another seed differed by 0.010 eV a copy on average over 216 counts (4% of their mean change with coverage), and 0.24 at worst, where no atom of the slab had moved by over 0.8 Å. Where one had, it was 0.037 eV a copy on average over 69 counts (11% of their mean change with coverage), and 0.23 at worst.", "In 54 random cases with no spin in the narrower cells, VASP's r²SCAN+rVV10 gave the changes in a copy's mean energy with coverage within 0.011 eV of this program's on average (2.4% of their mean size), and 0.05 eV at worst."], "search": "At each count the learned potential PET-MAD began 64 to 96 relaxations, of ordered and random arrangements and of changes to the lowest. Another learned potential also ranked the lowest, with short anneals. DFT relaxed up to 4 of each count, and a lower one may exist.", "reaction": "chd(g) → chd*", "how_to_read": "A further copy's energy is the mean for those added since the row before. Structures have z from the clean slab's highest atom, and leave out H. Distances between copies leave out H.", "clean_face_in_rev-vdW-DF2": {"sides_Å": [[13.48, 0.0], [-6.74, 11.67]], "repeats_of_its_smallest_cell": 25, "work_function_eV": 5.42, "highest_atoms_Å": "Rh 0.00 0.00 -2.17; Rh -1.35 2.33 -2.17; Rh -2.70 4.67 -2.17; Rh -4.04 7.00 -2.17; Rh -5.39 9.34 -2.17; Rh 2.69 0.00 -2.17; Rh 1.35 2.33 -2.17; Rh 0.00 4.67 -2.17; Rh -1.35 7.00 -2.17; Rh -2.70 9.34 -2.17; Rh 5.39 0.00 -2.17; Rh 4.04 2.33 -2.17; Rh 2.69 4.67 -2.17; Rh 1.35 7.00 -2.17; Rh 0.00 9.34 -2.17; Rh 8.08 0.00 -2.17; Rh 6.74 2.33 -2.17; Rh 5.39 4.67 -2.17; Rh 4.04 7.00 -2.17; Rh 2.69 9.34 -2.17; Rh 10.78 0.00 -2.17; Rh 9.43 2.33 -2.17; Rh 8.08 4.67 -2.17; Rh 6.74 7.00 -2.17; Rh 5.39 9.34 -2.17; Rh 0.00 1.55 0.00; Rh -1.34 3.89 0.00; Rh -2.69 6.22 0.00; Rh -4.04 8.56 0.00; Rh -5.39 10.89 0.00; Rh 2.70 1.55 0.00; Rh 1.35 3.89 0.00; Rh 0.00 6.22 0.00; Rh -1.34 8.56 0.00; Rh -2.69 10.89 0.00; Rh 5.39 1.55 0.00; Rh 4.05 3.89 0.00; Rh 2.70 6.22 0.00; Rh 1.35 8.56 0.00; Rh 0.00 10.89 0.00; Rh 8.09 1.55 0.00; Rh 6.74 3.89 0.00; Rh 5.39 6.22 0.00; Rh 4.05 8.56 0.00; Rh 2.70 10.89 0.00; Rh 10.78 1.55 0.00; Rh 9.44 3.89 0.00; Rh 8.09 6.22 0.00; Rh 6.74 8.56 0.00; Rh 5.39 10.89 0.00"}, "layers": [{"copies": 1, "per_nm²": 0.6, "each_further_copy_eV": {"rev-vdW-DF2": -2.45, "r²SCAN+rVV10": -2.85, "optB88-vdW": -2.36, "RPBE": -0.76, "range": "2.09 eV, 99% of their mean size (0.49 eV without RPBE)", "signs": "agree"}, "in_rev-vdW-DF2": {"copies_by_their_bonds": {"C to 1 Rh (×4)": 1}, "bonds_to_the_slab_Å": {"C–Rh": "2.13 to 2.25"}, "mean_bader_charge_e": -0.08, "work_function_eV": 4.75, "largest_move_of_a_slab_atom_Å": 0.18, "structure_Å": "C 12.88 6.70 2.09; C 11.70 5.86 2.18; C 10.39 6.40 2.30; C 10.17 7.81 2.77; C 11.47 8.57 3.04; C 12.62 8.16 2.14"}}, {"copies": 2, "per_nm²": 1.3, "each_further_copy_eV": {"rev-vdW-DF2": -2.36, "r²SCAN+rVV10": -2.75, "optB88-vdW": -2.28, "RPBE": -0.59, "range": "2.16 eV, 108% of their mean size (0.47 eV without RPBE)", "signs": "agree"}, "mean_of_all_copies_eV": {"rev-vdW-DF2": -2.4, "r²SCAN+rVV10": -2.8, "optB88-vdW": -2.32, "RPBE": -0.68}, "in_rev-vdW-DF2": {"copies_by_their_bonds": {"C to 1 Rh (×4)": 2}, "bonds_to_the_slab_Å": {"C–Rh": "2.12 to 2.24"}, "to_the_nearest_other_copy_Å": "4.11", "mean_bader_charge_e": -0.14, "work_function_eV": 4.29, "largest_move_of_a_slab_atom_Å": 0.2, "structure_Å": "C 8.20 7.03 2.10; C 6.88 7.62 2.19; C 6.68 9.03 2.30; C 7.79 9.93 2.77; C 9.10 9.20 3.05; C 9.33 7.99 2.14; C 12.89 2.04 2.09; C 11.71 1.19 2.17; C 10.39 1.74 2.30; C 10.18 3.15 2.79; C 11.48 3.91 3.05; C 12.63 3.50 2.13"}}, {"copies": 3, "per_nm²": 1.9, "each_further_copy_eV": {"rev-vdW-DF2": -2.3, "r²SCAN+rVV10": -2.69, "optB88-vdW": -2.25, "RPBE": -0.47, "range": "2.22 eV, 115% of their mean size (0.44 eV without RPBE)", "signs": "agree"}, "mean_of_all_copies_eV": {"rev-vdW-DF2": -2.37, "r²SCAN+rVV10": -2.76, "optB88-vdW": -2.3, "RPBE": -0.61}, "in_rev-vdW-DF2": {"copies_by_their_bonds": {"C to 1 Rh (×4)": 3}, "bonds_to_the_slab_Å": {"C–Rh": "2.12 to 2.24"}, "to_the_nearest_other_copy_Å": "4.03 to 4.11", "mean_bader_charge_e": -0.2, "work_function_eV": 3.98, "largest_move_of_a_slab_atom_Å": 0.2, "structure_Å": "C 8.20 7.01 2.10; C 6.87 7.61 2.19; C 6.67 9.02 2.31; C 7.78 9.92 2.79; C 9.10 9.18 3.06; C 9.33 7.98 2.15; C 12.89 2.05 2.09; C 11.71 1.19 2.18; C 10.39 1.72 2.31; C 10.16 3.13 2.80; C 11.46 3.89 3.07; C 12.60 3.51 2.14; C 3.44 1.82 2.10; C 3.29 3.27 2.18; C 4.41 4.15 2.31; C 5.75 3.63 2.79; C 5.76 2.13 3.05; C 4.84 1.33 2.13"}}, {"copies": 4, "per_nm²": 2.5, "each_further_copy_eV": {"rev-vdW-DF2": -2.1, "r²SCAN+rVV10": -2.47, "optB88-vdW": -2.07, "RPBE": -0.1, "range": "2.37 eV, 141% of their mean size (0.40 eV without RPBE)", "signs": "agree"}, "mean_of_all_copies_eV": {"rev-vdW-DF2": -2.3, "r²SCAN+rVV10": -2.69, "optB88-vdW": -2.24, "RPBE": -0.48}, "in_rev-vdW-DF2": {"copies_by_their_bonds": {"C to 1 Rh (×4)": 4}, "bonds_to_the_slab_Å": {"C–Rh": "2.11 to 2.23"}, "to_the_nearest_other_copy_Å": "3.41 to 3.98", "mean_bader_charge_e": -0.23, "work_function_eV": 3.77, "largest_move_of_a_slab_atom_Å": 0.2, "structure_Å": "C 0.04 10.13 2.09; C 1.38 9.55 2.14; C 1.59 8.14 2.28; C 0.50 7.24 2.83; C -0.78 8.00 3.14; C -1.07 9.15 2.17; C 8.09 7.01 2.09; C 6.75 7.57 2.16; C 6.51 8.98 2.29; C 7.58 9.90 2.83; C 8.89 9.17 3.13; C 9.19 8.01 2.17; C 12.88 2.04 2.10; C 11.69 1.19 2.18; C 10.37 1.72 2.31; C 10.15 3.13 2.81; C 11.46 3.89 3.08; C 12.60 3.50 2.14; C 3.38 1.86 2.10; C 3.25 3.31 2.18; C 4.39 4.17 2.31; C 5.71 3.64 2.81; C 5.70 2.13 3.07; C 4.78 1.35 2.14"}}, {"copies": 5, "per_nm²": 3.2, "each_further_copy_eV": {"rev-vdW-DF2": 1.1, "r²SCAN+rVV10": 0.97, "optB88-vdW": 0.99, "RPBE": 2.62, "range": "1.65 eV, 116% of their mean size (0.13 eV without RPBE)", "signs": "agree"}, "mean_of_all_copies_eV": {"rev-vdW-DF2": -1.62, "r²SCAN+rVV10": -1.96, "optB88-vdW": -1.59, "RPBE": 0.14}, "in_rev-vdW-DF2": {"copies_by_their_bonds": {"C to 1 Rh (×4)": 3, "C to 1 Rh (×2); H to 1 Rh": 1, "C to 1 Rh (×2)": 1}, "bonds_to_the_slab_Å": {"C–Rh": "2.08 to 2.23", "H–Rh": "2.01"}, "to_the_nearest_other_copy_Å": "3.26 to 3.67", "mean_bader_charge_e": -0.23, "work_function_eV": 3.8, "largest_move_of_a_slab_atom_Å": 0.21, "structure_Å": "C 11.50 -0.67 3.22; C 11.84 0.06 1.97; C 13.02 0.98 2.13; C 12.75 1.94 3.29; C 12.66 1.10 4.59; C 11.90 -0.18 4.41; C 9.73 3.87 3.29; C 9.49 3.12 2.04; C 8.28 2.24 2.09; C 8.34 1.32 3.31; C 8.30 2.23 4.56; C 9.17 3.46 4.44; C -1.19 7.57 2.19; C 0.14 6.97 2.10; C 1.26 7.94 2.14; C 1.04 9.13 3.07; C -0.27 9.87 2.81; C -1.38 8.98 2.32; C 6.13 6.56 2.09; C 5.96 8.01 2.15; C 7.07 8.90 2.28; C 8.40 8.41 2.78; C 8.41 6.92 3.08; C 7.54 6.10 2.15; C 4.80 1.88 2.06; C 4.81 3.34 2.16; C 3.61 4.10 2.30; C 2.36 3.46 2.86; C 2.59 1.99 3.19; C 3.45 1.28 2.15"}}, {"copies": 7, "per_nm²": 4.5, "each_further_copy_eV": {"rev-vdW-DF2": 1.71, "r²SCAN+rVV10": 1.47, "optB88-vdW": 1.7, "RPBE": 3.99, "range": "2.52 eV, 114% of their mean size (0.24 eV without RPBE)", "signs": "agree"}, "mean_of_all_copies_eV": {"rev-vdW-DF2": -0.67, "r²SCAN+rVV10": -0.98, "optB88-vdW": -0.65, "RPBE": 1.24}, "in_rev-vdW-DF2": {"copies_by_their_bonds": {"C to 1 Rh (×2)": 3, "C to 1 Rh (×2); H to 1 Rh": 2, "C to 1 Rh (×4)": 2}, "bonds_to_the_slab_Å": {"C–Rh": "2.05 to 2.23", "H–Rh": "1.88 to 1.93"}, "to_the_nearest_other_copy_Å": "3.09 to 3.15", "mean_bader_charge_e": -0.24, "work_function_eV": 3.7, "largest_move_of_a_slab_atom_Å": 0.26, "structure_Å": "C 9.23 -0.66 3.31; C 9.99 -0.28 2.09; C 10.36 1.16 2.16; C 11.23 1.39 3.39; C 10.46 1.03 4.69; C 9.45 -0.05 4.49; C 9.17 3.88 3.45; C 8.95 4.46 2.11; C 9.18 5.93 1.98; C 8.80 6.65 3.28; C 9.55 6.10 4.51; C 9.41 4.62 4.56; C -1.90 8.56 3.08; C -0.98 8.18 1.99; C 0.42 8.64 2.21; C 0.87 8.08 3.57; C 0.02 8.74 4.67; C -1.44 8.82 4.32; C 6.24 0.74 3.04; C 6.36 1.70 1.92; C 5.83 3.07 2.15; C 6.04 3.58 3.59; C 5.56 2.54 4.63; C 5.91 1.13 4.28; C 1.62 4.49 3.20; C 0.82 4.67 1.95; C -0.56 4.14 2.11; C -1.22 4.85 3.26; C -0.48 4.48 4.57; C 1.00 4.39 4.40; C 0.73 1.07 2.01; C 0.64 -0.38 2.12; C 1.81 -1.18 2.24; C 3.08 -0.59 2.77; C 2.97 0.89 3.04; C 2.09 1.62 2.07; C 3.30 6.89 2.01; C 4.44 6.01 2.10; C 5.76 6.50 2.24; C 6.01 7.89 2.78; C 4.72 8.60 3.11; C 3.64 8.32 2.08"}}], "denser_layers": "The search stopped once further copies bound over 3.5 eV more weakly than a lone one on PET-MAD. Beyond 4 in the cell further copies are unbound against chd(g) in every method, so those rows are forced packings. A real layer may saturate well before that.", "lower_structures": ["In rev-vdW-DF2, with 7 in the cell, a start in which a copy rose out of contact with the slab ended 0.98 eV a cell lower, so that layer is at best metastable."], "whether_the_methods_agree_on_further_copies": {"margin_eV": 0.05, "on_each_member's_sign": {"agree": 6, "disagree": 0}, "on_each_pair's_order": {"agree": 14, "disagree": 0, "too_close_to_tell": 1}}, "run_times": ["a search for a fragment's layers with the learned potential PET-MAD (198 atoms): 3,053 s on 16 vCPUs (AMD EPYC).", "anneals by molecular dynamics, and relaxations with a learned potential, and not DFT, 6 runs (114 to 198 atoms): 109 to 134 s each on one shared H100.", "relaxations with a learned potential, and not DFT, 6 runs (114 to 198 atoms): 1 to 4 s each on one shared H100.", "rev-vdW-DF2 relaxation of a slab in our DFT code, 24 runs (100 to 198 atoms): 59 to 1,531 s each on 16 vCPUs (AMD EPYC).", "a run of our DFT code that needed more memory (114 atoms): 1,424 s on 16 vCPUs (AMD EPYC).", "rev-vdW-DF2 single point on a slab in our DFT code, with a search for lower electronic states (114 atoms): 548 s on 32 vCPUs (AMD EPYC).", "r²SCAN+rVV10 single point on a slab in our DFT code, with a search for lower electronic states, 7 runs (100 to 198 atoms): 352 to 764 s each on 16 vCPUs (AMD EPYC).", "optB88-vdW single point on a slab in our DFT code, with a search for lower electronic states, 7 runs (100 to 198 atoms): 75 to 200 s each on 16 vCPUs (AMD EPYC).", "RPBE single point on a slab in our DFT code, with a search for lower electronic states, 7 runs (100 to 198 atoms): 57 to 170 s each on 16 vCPUs (AMD EPYC).", "rev-vdW-DF2 single point on a slab in our DFT code, with a search for lower electronic states, 7 runs (100 to 198 atoms): 37 to 1,680 s each on 16 vCPUs (AMD EPYC)."]}